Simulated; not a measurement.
{"formula": "La8IrAu2C", "space_group": "P-1", "property": "relaxed structure and formation energy", "method": {"name": "r²SCAN", "program": "dft", "known_error": "On alloys and other crystals with few anions or none in our tests, it missed measured formation enthalpies by 0.05 eV per atom and volumes by 1.5% on average. Its competing phases and elements may have used any of our builds. Put on one zero, their energies agreed within 0.13 meV per atom in nine of ten, but about one magnetic run in fifty ended in another state."}, "notes": ["A learned potential took the relaxation's first steps, and DFT finished it. No distortion of lower symmetry was looked for, except any that an order of spins or orbitals brings, so the crystal may be unstable against one.", "The values with spin–orbit coupling rest on a further run, with no atom moved and the spins started along c. All the others leave it out.", "The hull is built from a list of measured and predicted phases of these elements, in the same method. Most of those were relaxed by a learned potential and then loosely by DFT, which in a few left the potential's cell as it was.", "In our tests the cohesive energies of 22 transition metals missed by 0.4 eV per atom on average, and a compound carries its elements' errors in proportion.", "The states at the Fermi level are averaged over about 0.1 eV.", "A label such as La1 counts that element's sites, in the structure's order.", "Our list of phases has no other structure of this formula, so none was compared.", "r²SCAN can give a metal moments that are too large, or that the real one lacks, and can choose the wrong order."], "values": {"formation_energy_eV_per_atom": -0.478, "energy_above_hull_meV_per_atom": 75, "cohesive_energy_eV_per_atom": 4.9, "band_gap_eV": 0.0, "states_at_fermi_level_per_eV_per_atom": 0.89, "unenhanced_sommerfeld_coefficient_mJ_per_K2_per_mol_of_atoms": 2.09, "density_g_per_cm3": 7.72, "volume_Å3_per_atom": 30.63, "magnetic_order": "ferromagnetic", "kind_of_order_is_decided_in_this_method": true, "net_moment_μB_per_formula_unit": 0.91, "formation_energy_with_spin_orbit_eV_per_atom": -0.482, "band_gap_with_spin_orbit_eV": 0.0, "states_at_fermi_level_with_spin_orbit_per_eV_per_atom": 0.89, "dimensions_of_bonding": 3, "is_polar": false, "nearest_neighbours_Å": {"La–C": 2.54, "La–Ir": 2.78, "La–Au": 3.06}, "neighbours": {"La1": "1 C at 2.57 Å, 2 Au at 3.14 and 3.21 Å and 9 La at 3.52 to 4.09 Å [1 more Au at 4.06 Å]", "La2": "2 Au at 3.06 and 3.27 Å, 1 Ir at 3.15 Å and 7 La at 3.66 to 4.06 Å", "La3": "1 Ir at 2.78 Å, 1 C at 2.78 Å (Ir–La–C 89°), 2 Au at 3.28 and 3.33 Å and 6 La at 3.74 to 3.84 Å", "La4": "1 C at 2.54 Å, 1 Ir at 2.84 Å, 1 Au at 3.12 Å and 6 La at 3.52 to 3.89 Å", "Ir": "6 La (2 at 2.78, 2 at 2.84 and 2 at 3.15 Å) [octahedron, uneven bonds, angles 78 to 102°]", "Au": "7 La at 3.06 to 3.33 Å and 1 Au at 3.29 Å", "C": "6 La (2 at 2.54, 2 at 2.57 and 2 at 2.78 Å) [CLa₆ octahedron, angles 87 to 93°]"}, "lowest_mixture_of_other_formulas": [{"formula": "La5IrAu2", "space_group": "Pnma", "share_of_atoms": 0.667, "formation_energy_eV_per_atom": -0.747, "structure_is_by_analogy": true}, {"formula": "La2C", "space_group": "R-3m", "share_of_atoms": 0.25, "formation_energy_eV_per_atom": -0.223, "structure_is_by_analogy": true}, {"formula": "La", "share_of_atoms": 0.083}], "energy_above_that_mixture_meV_per_atom": 75}, "structure": {"cell": {"a": 6.749, "b": 7.223, "c": 7.804, "alpha": 95.9, "beta": 103.17, "gamma": 92.54}, "sites": [["La", "2i", 0.1647, 0.6977, 0.4222], ["La", "2i", 0.2239, 0.6292, 0.9649], ["La", "2i", 0.2388, 0.1849, 0.3143], ["La", "2i", 0.2709, 0.0887, 0.7856], ["Ir", "1a", 0, 0, 0], ["Au", "2i", 0.4394, 0.4624, 0.6867], ["C", "1b", 0, 0, 0.5]], "relaxed_in": "r²SCAN", "before_relaxation": {"source": "a calculated one from the Alexandria database", "space_group": "P-1", "cell": {"a": 6.709, "b": 7.162, "c": 7.795, "alpha": 93.64, "beta": 103.22, "gamma": 92.47}, "sites": [["La", "2i", 0.1603, 0.7062, 0.412], ["La", "2i", 0.222, 0.6117, 0.9669], ["La", "2i", 0.2321, 0.1916, 0.3089], ["La", "2i", 0.2834, 0.0685, 0.7817], ["Ir", "1a", 0, 0, 0], ["Au", "2i", 0.4261, 0.4588, 0.6781], ["C", "1b", 0, 0, 0.5]]}}, "notes_on_the_results": {"notes": ["Without a learned potential's first steps, DFT ends in a similar structure, which isn't clearly lower.", "The formation energy is relative to double hcp La, fcc Ir, fcc Au and graphite."]}, "run_times": {"relaxation_and_ground_state": ["The learned potential PET-MAD, first guess at the structure, which DFT may not use (12 atoms): 13 s on 4 vCPUs (Intel Xeon).", "r²SCAN single point, 2 runs (12 atoms, spin-polarised): 64 s (24 k-points) and 66 s (32 k-points) on 4 vCPUs (AMD EPYC).", "r²SCAN single point, 25 runs (12 atoms): from 7 s (96 k-points, light settings) to 4.3 min (280 k-points, spin-polarised) on 16 vCPUs, summing to 30 min.", "r²SCAN relaxation, 4 runs (12 atoms): from 43 s (120 k-points, 9 steps) to 6.0 min (120 k-points, spin-polarised, 9 steps) on 16 vCPUs, summing to 14 min.", "r²SCAN single point with band energies (12 atoms, 280 k-points, bands at 304 k-points, spin-polarised): 4.8 min on 16 vCPUs (Intel Xeon).", "r²SCAN single point with density of states (12 atoms, 60 k-points, 480-point k-mesh for the density of states, spin-polarised): 39 s on 16 vCPUs (AMD EPYC).", "r²SCAN+SOC single point with density of states (12 atoms, 60 k-points, 480-point k-mesh for the density of states): 7.3 min on 16 vCPUs (Intel Xeon).", "Together these used 15 vCPU-hours."]}}